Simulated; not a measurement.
{"formula": "Mg2Pd3Zn4", "space_group": "C2/m", "property": "Bader charges", "method": {"name": "r²SCAN, with Bader's analysis of the density", "program": "our DFT code", "known_error": "In our tests on over 100 crystals, our DFT code's and VASP's mean charges of an element differed by 0.01 e in the median, and by about 0.3 e at most, in perchlorates, where our DFT code's match a calculation with all the electrons."}, "notes": ["Sites are numbered by element in the order of the structure's list, and are given only where an element's atoms differ by 0.05 e or more.", "A Bader charge is not an oxidation state: in a salt it's usually smaller, and in an alloy it also counts how the atoms share the space.", "Our own script averages the atoms' charges, and gives any maximum of the density on a bond between two like atoms of a non-metal or metalloid to those atoms.", "Electrons between the atoms, as in an electride, count as an atom's unless the density has a maximum there."], "structure": {"cell": {"a": 9.07, "b": 3.902, "c": 8.212, "beta": 113.64}, "sites": [["Mg", "4i", 0.3368, 0, 0.772], ["Pd", "2a", 0, 0, 0], ["Pd", "4i", 0.331, 0, 0.4304], ["Zn", "4i", 0.0073, 0, 0.346], ["Zn", "4i", 0.3306, 0, 0.1092]], "relaxed_in": "r²SCAN", "starting_structure": "a calculated one from the Alexandria database"}, "values": {"mean_charges_e": {"Mg": 1.59, "Pd": -1.02, "Zn": -0.03}, "charges_of_unlike_sites_e": {"Pd1": -1.19, "Pd2": -0.94, "Zn1": 0.09, "Zn2": -0.14}, "mean_basin_volumes_Å3": {"Mg": 5.4, "Pd": 20.8, "Zn": 15.0}}, "ground_state": {"method": "r²SCAN", "program": "our DFT code", "energy_above_hull_meV_per_atom": 43, "magnetic_order": "none"}, "run_times": {"this_property": ["Our DFT code, r²SCAN single point with Bader charges (9 atoms, 720 k-points): 18 s on 16 vCPUs (AMD EPYC)."]}}